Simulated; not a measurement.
{"formula": "BaMgTe2", "space_group": "Pnma", "property": "point defect", "of": {"defect": "Al on Mg's site"}, "method": {"name": "HSE06 supercell at one k-point, with the atoms held where r²SCAN+rVV10 left them after a search in PBEsol, and corrected for its size", "program": "VASP 6.6.1, with our DFT code for the band gap and the permittivities, and pydefect 0.10.1 for the correction"}, "notes": ["Charges from +1 to −1 were calculated, in a supercell of 64 atoms whose images lie 12.2 Å apart. There, at one mean-value k-point, away from Γ, VASP relaxed eleven defect structures with PBEsol, and then, with r²SCAN+rVV10, the best at each charge that the defect held. A relaxation stops, often at its first step in the second functional, once it is predicted to gain under 4 meV more in the first or 8 meV in the second, and that gain is counted. One that runs out of steps may have up to 50 meV left. The size correction (after Kumagai and Oba) uses a static permittivity of 11 to 25 by axis.", "Only the nearest neighbours are listed, so longer bonds may be left out.", "The remaining notes are on the crystal's structure and ground state.", "The gap in r²SCAN+rVV10 is typically 20 to 30% too narrow, by our tests.", "With spin–orbit coupling a gap in r²SCAN+rVV10 is usually too narrow, so it needn't be nearer the real one than the gap without."], "structure": {"cell": {"a": 8.009, "b": 4.632, "c": 14.987}, "sites": [["Ba", "4c", 0.1248, 0.25, 0.1408], ["Mg", "4c", 0.4112, 0.25, 0.8927], ["Te", "4c", 0.1259, 0.25, 0.7535], ["Te", "4c", 0.2201, 0.25, 0.4765]], "relaxed_in": "r²SCAN+rVV10", "starting_structure": "a calculated one from the Alexandria database"}, "values": {"host_band_gap_eV": 1.95, "stable_charges": [1, -1], "transition_levels": [{"charges": "+1/-1", "above_valence_band_eV": 1.74, "below_conduction_band_eV": 0.21}]}, "ground_state": {"method": "r²SCAN+rVV10", "program": "our DFT code", "energy_above_hull_meV_per_atom": 37, "magnetic_order": "none"}, "notes_on_the_results": {"notes": ["VASP then ran HSE06 on four of the defect's structures and on the perfect cell, with the atoms held. Those are the states that were stable in r²SCAN or might become so, and the hybrid hasn't tested any other charge. The valence-band top is the perfect cell's highest level, moved by r²SCAN's step from its k-point to the true top, and the gap of 1.9 eV is HSE06's by our DFT code. These values leave out spin–orbit coupling, which narrows the ground state's gap by 0.12 eV.", "As the Fermi level rises through the gap, the defect's charge goes from +1 to −1. (+1/−1) lies 1.74 eV above the valence-band top and 0.21 eV below the conduction-band bottom. It takes more than one electron at once (negative U), and there the charge 0 lies 0.15 eV higher.", "Counting from the valence-band top, the study from r²SCAN+rVV10's energies, in the same gap, has (+1/0) at 1.72 eV; (0/−1) at 1.85 eV. That study's energy at a charge of 0 isn't plain r²SCAN's, whose self-interaction tends to spread a carrier. The trapped electron's energy is taken from its orbital, as calculated in the same structure without that carrier. Not all of that study's levels are settled.", "At a charge of +1, it has 4 Te at 2.58 to 2.73 Å, where Mg had 5 Te at 2.79 to 3.16 Å (of which 1 Te is now 3.74 Å away), and lies 0.5 Å off the site. At a charge of −1, it has 5 Te at 2.96 to 3.30 Å, where Mg had 5 Te at 2.79 to 3.16 Å."], "on_the_method": {"known_error": "Twenty donors' levels were 0.13 eV from measured ones on average, but the eight deeper than 0.1 eV were 0.3 off and the worst 1.2."}}, "run_times": {"this_property": ["Our DFT code, r²SCAN single point, 2 runs (16 atoms): 25 s (24 k-points) and 34 s (72 k-points) on 4 vCPUs (Intel Xeon).", "Our DFT code, r²SCAN single point with band energies (16 atoms, 24 k-points, bands at 86 k-points): 40 s on 4 vCPUs (Intel Xeon 6975P-C).", "Our DFT code, r²SCAN single point with band energies (16 atoms, 24 k-points, bands at 7 k-points): 5 s on 16 vCPUs (AMD EPYC).", "Our DFT code, HSE06 single point (16 atoms, 30 k-points): 90 s on 32 vCPUs (AMD EPYC).", "Our DFT code, r²SCAN single point with band energies (16 atoms, 32 k-points, bands at 4 k-points): 21 s on 4 vCPUs (AMD EPYC).", "Our DFT code, r²SCAN DFPT Γ-point phonons, permittivity and Born charges with their ground state (16 atoms, 30 k-points, further k-points of its own for the field's response): 86 s on 16 vCPUs (AMD EPYC).", "pydefect, finite-size charge corrections, 17 runs: 2 to 7 s each on 4 vCPUs (Intel Xeon), summing to 46 s.", "Its runs, timed or not, include those on the perfect crystal, and the semilocal search for the defect's structures."]}}